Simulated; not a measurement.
{"formula": "Sc2(SeO3)3", "space_group": "P6_3/m", "property": "point defect", "of": {"defect": "interstitial Sc"}, "method": {"name": "r²SCAN supercell at one k-point, searched from several starting structures in PBEsol, corrected for its size, and set against HSE06's band edges", "program": "VASP 6.6.1, with our DFT code for the band edges and the permittivity, and pydefect 0.10.1 for the correction"}, "notes": ["Charges from +3 to −3 were calculated, in a supercell of 84 atoms whose images lie 11.2 Å apart. There, at one mean-value k-point, away from Γ, VASP relaxed ten defect structures with PBEsol, and then, with r²SCAN, the best at each charge that the defect held. A relaxation stops, often at its first step in the second functional, once it is predicted to gain under 4 meV more in the first or 8 meV in the second, and that gain is counted. One that runs out of steps may have up to 50 meV left. The size correction (after Kumagai and Oba) uses a static permittivity of 7.5 to 9.1 by axis.", "Each charge's spin was chosen at a k-point that splits degenerate levels, and in PBEsol unless another came close there, so a higher one may be the true one. Only its likeliest places were calculated, so a lower one may have been missed. Only the nearest neighbours are listed, so longer bonds may be left out.", "The remaining notes are on the crystal's structure and ground state.", "The gap in r²SCAN is typically 20 to 30% too narrow, by our tests."], "caution": "Some of these results are doubtful; see the notes after them.", "structure": {"cell": {"a": 8.187, "c": 7.671}, "sites": [["Sc", "4f", "1/3", "2/3", 0.0449], ["Se", "6h", 0.3018, 0.0319, 0.25], ["O", "6h", 0.1275, 0.509, 0.25], ["O", "12i", 0.1678, 0.7489, 0.5783]], "relaxed_in": "r²SCAN", "starting_structure": "a measured one from the Crystallography Open Database"}, "values": {"stable_charges": null, "transition_levels": null, "formation_energy_with_fermi_level_at_valence_band_top_eV": null, "formation_energy_with_fermi_level_in_mid_gap_eV": null}, "ground_state": {"method": "r²SCAN", "program": "our DFT code", "energy_above_hull_meV_per_atom": 0, "magnetic_order": "none"}, "notes_on_the_results": {"notes": ["The band edges are HSE06's, by our DFT code, 5.7 eV apart. Aligned by the mean electrostatic potential, HSE06's valence-band top lies 0.63 eV below r²SCAN's, and its conduction-band bottom 0.58 eV above r²SCAN's, whose gap is 4.50 eV with the supercell's settings. Unless it is said below, a deep level stays put while those edges move, so its depth changes by that edge's shift.", "The defect's levels aren't settled, since at a charge of +3 and +2 the whole cell rearranged. Started from the same rearrangement, the perfect supercell gains nothing that matters in PBEsol, so the rearrangement is the defect's own, and reaches too far for this cell.", "The study goes on without counting those runs of the defect, so none of the numbers below is settled. That leaves no calculated state at a charge of +3 and +2, though one there may be stable. It may lie far lower, so any formation energy below may be far too high, and any charge beyond those that were calculated is a guess. As the Fermi level rises through the gap, the defect's charge goes from +1 to 0, then −2, then −3. (+1/0) lies 2.73 eV above the valence-band top and 2.99 eV below the conduction-band bottom. (0/−2) lies 3.87 eV above the valence-band top and 1.84 eV below the conduction-band bottom. It takes more than one electron at once (negative U), and there the charge −1 lies 2.83 eV higher. (−2/−3) lies 3.95 eV above the valence-band top and 1.76 eV below the conduction-band bottom.", "At a charge of +1, it has 3 O at 1.86 to 2.10 Å, and 2 O atoms have moved 1.0 to 1.3 Å off their sites. At a charge of 0, with one unpaired electron and 79% of the atoms' spin on one Se and one O, it has 3 O at 1.88 to 2.12 Å, and one Se atom has moved 1.4 Å away from it. At a charge of −2, with one unpaired electron and 68% of the atoms' spin on one Se and one O, it has 4 O at 1.98 to 2.25 Å, and one Se atom has moved 1.6 Å away from it. At a charge of −3, it has 4 O at 1.97 to 2.25 Å, and 2 O atoms have moved 1.6 to 1.7 Å off their sites.", "Formation energy, not settled: 4.98 eV with the Fermi level in mid-gap (2.25 eV at the valence-band top and −0.47 eV at the conduction-band bottom), under the conditions of growth that favour the defect most, with a chemical potential, counted from the element at 0 K, of −7.80 eV for Sc, in equilibrium with elemental Se and solid Sc₂O₂(SeO₃) from OQMD. Under the conditions that favour it least, it costs 0.81 eV more. Where the energy is below zero, the defect would form until it had moved the Fermi level.", "At a charge of +1 the defect can capture an electron from the conduction-band bottom, which frees 2.99 eV. Its luminescence isn't settled, since its levels aren't, so these numbers are only for information. The atoms then move, by 7.1 amu^½ Å in mass-weighted distance, and give 2.17 eV to phonons, so the emission peaks at 0.81 eV. Of that relaxation, 0.28 eV is the correction for the cell's size, mostly for the ions' polarisation beyond it. The motion and its forces are only those within the cell. By the forces that set off that motion, the phonons' mean energy is 23 meV, and so the Huang–Rhys factor is 93. That makes the band 0.53 eV wide at half its height in the cold, and 0.82 eV at 300 K. The two states' parabolas cross 0.08 eV up, which is the classical barrier to capture without light. Any error in HSE06's gap passes into these energies.", "At a charge of +3, +2 and −2 at least one starting structure didn't settle, or rearranged the whole cell, and is left out. Where Sc has a partly filled d or f shell, its levels are less sure, since r²SCAN misplaces such a shell.", "These further numbers aren't settled. States at a charge of +3 and +2 aren't counted, since the whole cell rearranged. If they are counted, then by r²SCAN's own states, at +3, +2, +1, 0, −1, −2 and −3, (+3/+1) lies 1.77 eV above the valence-band top, and the uncounted state at a charge of +2 misses being stable by 0.20 eV."], "on_the_method": {"known_error": "This sort of defect wasn't checked systematically, but donors' levels deeper than 0.1 eV were 0.4 eV from measured ones on average, and anion vacancies' 0.6 eV; formation energies were 0.5 eV off for Schottky and Frenkel pairs, nearly all in halides, and a like calculation of neutral oxygen vacancies was 0.8 eV off."}}, "run_times": {"this_property": ["Our DFT code, r²SCAN single point (28 atoms, 3×3×3 k-mesh): 9 s on 4 vCPUs (Intel Xeon 6975P-C).", "Our DFT code, HSE06 single point with band energies (28 atoms, 3×3×3 k-mesh, bands at 1 k-point): 2.0 min on 16 vCPUs (Intel Xeon).", "Our DFT code, r²SCAN single point with band energies (28 atoms, 4×4×4 k-mesh, bands at 4 k-points): 30 s on 4 vCPUs (Intel Xeon).", "Our DFT code, r²SCAN DFPT Γ-point phonons, permittivity and Born charges with their ground state (28 atoms, 3×3×3 k-mesh, further k-points of its own for the field's response): 78 s on 16 vCPUs (AMD EPYC).", "pydefect, finite-size charge corrections, 16 runs: 2 to 3 s each on 4 vCPUs (AMD EPYC), summing to 35 s.", "Its runs, timed or not, include those on the perfect crystal, and any on an element, but not those behind its hull of competing phases."]}}